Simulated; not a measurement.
{"formula": "La2Ir4GeAs3", "space_group": "P-4m2", "property": "Bader charges", "method": {"name": "r²SCAN, with Bader's analysis of the density", "program": "our DFT code", "known_error": "In our tests on over 100 crystals, our DFT code's and VASP's mean charges of an element differed by 0.01 e in the median, and by about 0.3 e at most, in perchlorates, where our DFT code's match a calculation with all the electrons."}, "notes": ["Sites are numbered by element in the order of the structure's list, and are given only where an element's atoms differ by 0.05 e or more.", "A Bader charge is not an oxidation state: in a salt it's usually smaller, and in an alloy it also counts how the atoms share the space.", "Our own script averages the atoms' charges, and gives any maximum of the density on a bond between two like atoms of a non-metal or metalloid to those atoms.", "Electrons between the atoms, as in an electride, count as an atom's unless the density has a maximum there.", "The values leave out spin–orbit coupling."], "structure": {"cell": {"a": 4.284, "c": 10.142}, "sites": [["La", "2g", 0, 0.5, 0.2554], ["Ir", "1a", 0, 0, 0], ["Ir", "1b", 0.5, 0.5, 0], ["Ir", "2g", 0, 0.5, 0.6211], ["Ge", "1c", 0.5, 0.5, 0.5], ["As", "1d", 0, 0, 0.5], ["As", "2g", 0, 0.5, 0.8625]], "relaxed_in": "r²SCAN", "starting_structure": "a calculated one from the Alexandria database"}, "values": {"mean_charges_e": {"La": 1.6, "Ir": -0.81, "Ge": 0.33, "As": -0.1}, "charges_of_unlike_sites_e": {"Ir1": -0.59, "Ir2": -0.58, "Ir3": -1.05, "As1": -0.05, "As2": -0.12}, "mean_basin_volumes_Å3": {"La": 20.1, "Ir": 20.7, "Ge": 14.1, "As": 16.3}}, "ground_state": {"method": "r²SCAN", "program": "our DFT code", "energy_above_hull_meV_per_atom": 29, "magnetic_order": "none"}, "run_times": {"this_property": ["Our DFT code, r²SCAN single point with Bader charges (10 atoms, 486 k-points): 47 s on 4 vCPUs (AMD EPYC)."]}}